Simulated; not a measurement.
{"formula": "FePdCu", "space_group": "C2/m", "property": "magnetic moments under pressure", "method": {"name": "r²SCAN, from cells of slightly less and more volume with the shape and atoms relaxed, at 0 K", "program": "dft", "known_error": "In our tests of r²SCAN on three strongly magnetic metals, the net moment's fall with pressure was within 12% of the measured one in two of them, but three times too small in YFe₂, and in 29 crystals whose d ln m/d ln V was 1 or more, another meta-GGA found no magnetic order in half, and typically differed by a factor of two in the rest."}, "notes": ["The remaining notes are on the crystal's structure and ground state.", "r²SCAN puts the magnetic metals Cr, Fe and Co too low in energy beside many of their compounds, so one that has been made can seem unstable, most of all where that element is among its competing phases.", "r²SCAN can give a metal moments that are too large, or that the real one lacks, and can choose the wrong order."], "structure": {"cell": {"a": 8.469, "b": 3.727, "c": 5.248, "beta": 110.02}, "sites": [["Fe", "4i", 0.0008, 0, 0.2581], ["Pd", "4i", 0.3315, 0, 0.9023], ["Cu", "4i", 0.3386, 0, 0.4184]], "relaxed_in": "r²SCAN", "starting_structure": "a calculated one from the Alexandria database"}, "values": {"log_moment_slope_with_log_volume": 0.36, "hydrostatic_bulk_modulus_GPa": 171}, "ground_state": {"method": "r²SCAN", "program": "dft", "energy_above_hull_meV_per_atom": 73, "magnetic_order": "ferromagnetic"}, "notes_on_the_results": {"notes": ["With 2% less and more volume (steps of 0.02 in ln V), and the shape and atoms relaxed, in the same magnetic order, the pressure changes by +3.59 and −3.25 GPa, which is a bulk modulus of 171 GPa. Each 1% of volume changes a by 0.34%, b by 0.29% and c by 0.35%, and the angles too.", "The integral of the spin density's size, which is 1.29 μB per atom, changes by −0.73% when squeezed and by +0.72% when stretched, so d ln m/d ln V is 0.36. The net moment changes by −0.023 and +0.023 μB per formula unit."]}, "run_times": {"this_property": ["r²SCAN relaxation in a fixed cell, 9 runs (6 atoms, 1,280 k-points, spin-polarised): from 23 s (2 steps) to 87 s (3 steps) on 16 vCPUs (Intel Xeon), summing to 6.8 min."]}}